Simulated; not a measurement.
{"formula": "La2Pd2In", "space_group": "Immm", "property": "relaxed structure and formation energy", "method": {"name": "r²SCAN", "program": "dft", "known_error": "On alloys and other crystals with few anions or none in our tests, it missed measured formation enthalpies by 0.05 eV per atom and volumes by 1.5% on average. Its competing phases and elements may have used any of our builds. Put on one zero, their energies agreed within 0.13 meV per atom in nine of ten, but about one magnetic run in fifty ended in another state."}, "notes": ["A learned potential took the relaxation's first steps, and DFT finished it. No distortion of lower symmetry was looked for, except any that an order of spins or orbitals brings, so the crystal may be unstable against one.", "The hull is built from a list of measured and predicted phases of these elements, in the same method. Most of those were relaxed by a learned potential and then loosely by DFT, which in a few left the potential's cell as it was.", "In our tests the cohesive energies of 22 transition metals missed by 0.4 eV per atom on average, and a compound carries its elements' errors in proportion.", "The states at the Fermi level are averaged over about 0.1 eV.", "The formation energy is relative to double hcp La, fcc Pd (ferromagnetic in r²SCAN, unlike the real metal; the moments lower that metal by about 10 meV per Pd atom) and tetragonal In."], "values": {"formation_energy_eV_per_atom": -0.851, "energy_above_hull_meV_per_atom": 46, "cohesive_energy_eV_per_atom": 4.54, "band_gap_eV": 0.0, "states_at_fermi_level_per_eV_per_atom": 0.7, "unenhanced_sommerfeld_coefficient_mJ_per_K2_per_mol_of_atoms": 1.65, "density_g_per_cm3": 8.18, "volume_Å3_per_atom": 24.57, "magnetic_order": "none", "dimensions_of_bonding": 3, "is_polar": false, "nearest_neighbours_Å": {"Pd–Pd": 2.75, "Pd–In": 2.87, "La–Pd": 3.04}, "neighbours": {"La": "6 Pd (2 at 3.04 and 4 at 3.25 Å), 4 In (2 at 3.47 and 2 at 3.50 Å) and 5 La (1 at 3.55 and 4 at 3.91 Å)", "Pd": "2 Pd at 2.75 and 3.29 Å, 2 In at 2.87 Å and 6 La (2 at 3.04 and 4 at 3.25 Å)", "In": "4 Pd at 2.87 Å and 8 La (4 at 3.47 and 4 at 3.50 Å) [distorted icosahedron]"}, "lowest_mixture_of_other_formulas": [{"formula": "LaPdIn", "space_group": "P-62m", "share_of_atoms": 0.6, "formation_energy_eV_per_atom": -0.886, "structure_is_from": "OQMD"}, {"formula": "LaPd", "space_group": "Cmcm", "share_of_atoms": 0.4, "formation_energy_eV_per_atom": -0.844, "structure_is_from": "the Materials Project"}], "energy_above_that_mixture_meV_per_atom": 19}, "structure": {"cell": {"a": 4.702, "b": 6.04, "c": 8.651}, "sites": [["La", "4i", 0, 0, 0.295], ["Pd", "4g", 0, 0.2724, 0], ["In", "2b", 0, 0.5, 0.5]], "relaxed_in": "r²SCAN", "before_relaxation": {"source": "a guess, made by putting other elements into a known structure and scaling its cell", "space_group": "Immm", "cell": {"a": 4.701, "b": 5.955, "c": 9.03}, "sites": [["La", "4i", 0, 0, 0.2993], ["Pd", "4g", 0, 0.258, 0], ["In", "2b", 0, 0.5, 0.5]]}}, "notes_on_the_results": {"notes": ["The crystal lies 46 meV per atom above another structure of this formula, one from the Materials Project in space group P4/mbm. That structure has a formation energy of −0.896 eV per atom and 24.9 Å³ per atom, and is listed with 10 atoms in its primitive cell. On its own mesh of k-points, that structure's gap is zero in r²SCAN. The Materials Project or the COD lists a sample in that space group.", "No lower state came from starting with parallel or opposed spins."]}, "run_times": {"relaxation_and_ground_state": ["The learned potential PET-MAD, first guess at the structure, which DFT may not use (5 atoms): 11 s on 4 vCPUs (AMD EPYC).", "r²SCAN single point, 9 runs: from 12 s (5 atoms, 256 k-points, light settings) to 54 s (10 atoms, 128 k-points, spin-polarised, light settings) on 4 vCPUs (Intel Xeon), summing to 4.2 min.", "r²SCAN single point, 2 runs (10 atoms, 128 k-points, spin-polarised, light settings): 14 to 18 s each on 16 vCPUs (Intel Xeon).", "r²SCAN relaxation (5 atoms, 360 k-points, 6 steps): 30 s on 4 vCPUs (Intel Xeon).", "r²SCAN single point with band energies (5 atoms, 432 k-points, bands at 286 k-points): 15 s on 4 vCPUs (AMD EPYC).", "Together these used 29 vCPU-minutes."]}}